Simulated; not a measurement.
{"formula": "LaHfSn3", "space_group": "P6_3/mmc", "property": "Mössbauer parameters", "of": {"nucleus": "119Sn"}, "method": {"name": "r²SCAN", "program": "dft", "known_error": "In our tests its isomer shifts missed 27 measured ones by 0.12 mm/s on average, and its splittings were typically a quarter off, and too large for tin(II)."}, "notes": ["The parameters are for atoms at rest. Velocities are for the γ ray of 23.87 keV. The splitting has the sign of eQVzz, for the excited level's tabulated quadrupole moment Q of −132 mb (Stone, IAEA, INDC(NDS)-0833, 2021).", "The isomer shift is against CaSnO₃ or SnO₂, from the density at the nucleus by a straight line that is fitted to the measured shifts of 27 sites. How well it ranks similar crystals hasn't been tested.", "Spin–orbit coupling is left out, which can move the gradients at and beside Hf and Sn. In our tests it moved some heavy elements' by next to nothing, and Bi's in Bi₂Se₃ by over half.", "Where the asymmetry is near 1, the signs and Vzz's axis say little."], "values": {"sites": {"Sn": {"isomer_shift_mm_per_s": 1.94, "quadrupole_splitting_mm_per_s": 0.65, "Vzz_1e21_V_per_m2": 6.82, "asymmetry": 1.0}}}, "structure": {"cell": {"a": 7.035, "c": 6.356}, "sites": [["La", "2c", "1/3", "2/3", 0.25], ["Hf", "2a", 0, 0, 0], ["Sn", "6h", 0.8037, 0.6074, 0.25]], "relaxed_in": "r²SCAN", "starting_structure": "a calculated one from the Alexandria database"}, "ground_state": {"method": "r²SCAN", "program": "dft", "energy_above_hull_meV_per_atom": 33, "magnetic_order": "none"}, "notes_on_the_results": {"notes": ["At Sn the asymmetry is so near 1 that the quadrupole splitting and Vzz have no sign.", "By Löwdin's projections, Sn's valence shell holds 1.36 s and 2.86 p electrons, of which the p orbital along the axis of Vzz holds 0.92 electrons, and the two across it 0.97 each on average. These counts move charge from anions to cations, so they compare only between sites with like neighbours, and to about 0.03 electron. In our tests an imbalance of under 0.2 electron followed the gradient poorly. In a few test crystals an s electron was worth about +3.6 mm/s of shift, and a p electron −0.4."]}, "run_times": {"this_property": ["r²SCAN single point with electric field gradients (10 atoms, 1,872 k-points): 20 s on 16 vCPUs (Intel Xeon).", "r²SCAN single point with electric field gradients (10 atoms, 810 k-points): 24 s on 4 vCPUs (AMD EPYC).", "r²SCAN single point (10 atoms, 392 k-points): 45 s on 4 vCPUs (Intel Xeon).", "Together these used 9.9 vCPU-minutes."]}}